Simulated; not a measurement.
{"formula": "K4Y3PaS8", "space_group": "R-3m", "property": "band gap", "method": {"name": "HSE06, without phonons or spin–orbit coupling", "program": "dft", "known_error": "In our tests HSE06 left no gap in two magnets that are measured to have one of about 1 eV or more."}, "notes": ["The calculation keeps the crystal's symmetry, so it could miss a gap that needs orbitals or charges to order, or atoms to pair.", "The remaining notes are on the crystal's structure and ground state.", "Few compounds of Pa have been made, so a missing competing phase is likelier than usual.", "A partly filled 5f shell has several states in r²SCAN, and a calculation can end in one that is up to 0.1 eV per atom above the lowest, with another gap and another ranking of the magnetic orders.", "r²SCAN+rVV10 can give a metal moments that are too large, or that the real one lacks, and can choose the wrong order."], "caution": "The crystal's structure or ground state is in some doubt; see the notes after the results.", "values": {"band_gap_eV": 0.0}, "structure": {"cell": {"a": 8.065, "c": 21.842}, "sites": [["K", "3a", 0, 0, 0], ["K", "9e", 0.5, 0, 0], ["Y", "9d", 0.5, 0, 0.5], ["Pa", "3b", 0, 0, 0.5], ["S", "6c", 0, 0, 0.235], ["S", "18h", 0.167, 0.833, 0.569]], "relaxed_in": "r²SCAN+rVV10", "starting_structure": "a calculated one from the Alexandria database"}, "ground_state": {"method": "r²SCAN+rVV10", "program": "dft", "energy_above_hull_meV_per_atom": 34, "band_gap_eV": 0.0, "band_gap_with_spin_orbit_eV": 0.0, "magnetic_order": "ferromagnetic"}, "notes_on_the_results": {"notes": ["It isn't counted as a half-metal in HSE06: the minority spin has a gap of 3.43 eV, but the Fermi level lies at or beyond its upper edge.", "The remaining notes are on the crystal's structure and ground state.", "The ground state's moments on protactinium are the spins alone, without the orbital moments that spin–orbit coupling brings. The real moments on protactinium, and their order, may be quite different, or they may vanish.", "The ground state's Fermi level lies about 0.6 eV above a gap of about 2.4 eV, with 2 electrons between them for every 16 atoms. r²SCAN puts the filled 5f levels of protactinium too high and the empty ones too low, which can close a gap, and then makes its magnetic order unreliable."]}, "run_times": {"this_property": ["HSE06 single point with band energies (16 atoms, 50 k-points, bands at 4 k-points, spin-polarised): 5.0 min on 16 vCPUs (AMD EPYC).", "HSE06 single point with band energies, 2 runs (16 atoms, 50 k-points, bands at 4 k-points, spin-polarised): 5.0 to 7.5 min each on 32 vCPUs (Intel Xeon).", "PBEsol+U single point, 3 runs (16 atoms, 2×2×2 k-mesh, spin-polarised): 20 to 24 s each on 4 vCPUs (Intel Xeon), summing to 67 s.", "PBEsol+U search for the lowest filling of the orbitals (16 atoms, 2×2×2 k-mesh, spin-polarised, light settings): 36 s on 4 vCPUs (Intel Xeon).", "HSE06 single point with band energies, with its SCF unconverged, 2 runs (16 atoms, 50 k-points, bands at 4 k-points, spin-polarised): 3.3 to 4.4 min each on 32 vCPUs (Intel Xeon).", "Together these used 12 vCPU-hours."]}}